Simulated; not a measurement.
{"formula": "MgHgTe2", "space_group": "R3m", "property": "surface energy and band edges", "of": {"face": "(0 0 0 1)", "terminations": ["Hg, with Te at 0.96 Å beneath it as cut", "Te, with Mg at 0.84 Å beneath it as cut"]}, "method": {"name": "r²SCAN+rVV10 on a slab", "program": "dft"}, "notes": ["The cut breaks 5.5 Hg–Te (2.84 Å) bonds per nm², for the two new faces together.", "The slab's two sides differ, so its energy and stress are their means, and any pair of numbers is in the order of the terminations.", "The slab is bare and stoichiometric. A learned potential (PET-OMat) chose its cut.", "The values leave out spin–orbit coupling.", "The remaining notes are on the crystal's structure and ground state.", "The ground state's two gaps alone don't show whether spin–orbit coupling has inverted the bands.", "Without spin–orbit coupling, a narrow gap in r²SCAN+rVV10 of a compound of Sb, Te, Hg or Tl can be too wide as well as too narrow.", "With spin–orbit coupling a gap in r²SCAN+rVV10 is usually too narrow, unless the bands are inverted, so it needn't be nearer the real one than the gap without."], "caution": "Some of these results are doubtful; see the notes after them.", "values": {"mean_surface_energy_J_per_m2": null, "ionisation_energy_eV": null, "electron_affinity_eV": null}, "structure": {"cell": {"a": 4.598, "c": 22.305}, "sites": [["Mg", "3a", 0, 0, 0], ["Hg", "3a", 0, 0, 0.4982], ["Te", "3a", 0, 0, 0.371], ["Te", "3a", 0, 0, 0.8747]], "relaxed_in": "r²SCAN+rVV10", "starting_structure": "a calculated one from the Alexandria database", "slab": {"atoms": 24, "thickness_A": 22.3, "surface_cell": {"a": 4.6, "b": 7.96, "gamma": 90.0}}}, "ground_state": {"method": "r²SCAN+rVV10", "program": "dft", "energy_above_hull_meV_per_atom": 11, "magnetic_order": "none"}, "notes_on_the_results": {"notes": ["As cut, the slab seems to have an electric field inside, from a polar cut or from charge that passes between its sides, and it wasn't relaxed. Another termination of this face needn't have one. Such a field tilts a slab's levels, and makes its energy depend on its thickness. So its figures are unreliable, and none is given as a value."], "on_the_method": {"known_error": "None applies, since it gives no value."}}, "run_times": {"this_property": ["The learned potential PET-OMat, first guess at the structure, which DFT may not use (4 atoms): 9 s on 4 vCPUs (Intel Xeon).", "The learned potential PET-OMat, screening and relaxations of candidate slabs, 4 runs (at most 128 atoms): from 18 s (1 face) to 3.4 min (12 faces) on 16 vCPUs, summing to 4.8 min.", "r²SCAN+rVV10 single point, 16 runs: from 21 s (28 atoms, 8 k-points, cell with vacuum) to 4.0 min (56 atoms, 36 k-points, cell with vacuum) on 16 vCPUs, summing to 22 min.", "r²SCAN+rVV10 single point, 8 runs: from 18 s (4 atoms, 240 k-points) to 5.0 min (40 atoms, 16 k-points, cell with vacuum) on 4 vCPUs, summing to 14 min.", "r²SCAN+rVV10 relaxation in a fixed cell, 2 runs (28 atoms, cell with vacuum): 98 s (10 k-points, 4 steps) and 4.6 min (9 k-points, 5 steps) on 4 vCPUs.", "r²SCAN+rVV10 relaxation in a fixed cell, 6 runs (cell with vacuum): from 41 s (28 atoms, 10 k-points, 4 steps) to 4.0 min (56 atoms, 9 k-points, 7 steps) on 16 vCPUs (AMD EPYC), summing to 9.5 min.", "r²SCAN+rVV10 single point with band energies, 4 runs (cell with vacuum): from 1.8 min (40 atoms, 21 k-points, bands at 18 k-points) to 3.5 min (56 atoms, 16 k-points, bands at 14 k-points) on 16 vCPUs (AMD EPYC), summing to 9.5 min.", "r²SCAN+rVV10 single point with band energies, 2 runs (4 atoms, bands at 1 k-point): 6 s (108 k-points) and 10 s (196 k-points) on 4 vCPUs (AMD EPYC).", "HSE06 single point (4 atoms, 108 k-points): 14 s on 16 vCPUs (Intel Xeon).", "HSE06 single point, 3 runs (28 atoms, cell with vacuum): from 20 min (9 k-points) to 25 min (8 k-points) on 16 vCPUs (AMD EPYC), summing to 69 min.", "HSE06 single point (40 atoms, 4 k-points, cell with vacuum): 24 min on 32 vCPUs (AMD EPYC).", "Together these used 45 vCPU-hours.", "These runs were for 5 cuts of its faces together."]}}